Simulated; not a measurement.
{"formula": "Sr2AmO4", "space_group": "Pbam", "property": "electric field gradients and quadrupole couplings", "method": {"name": "r²SCAN", "program": "dft", "known_error": "In our tests on 74 crystals, none a known magnet or with a U, 83 quadrupole couplings lay typically 10% from the measured ones, but small ones can be far off, and in four salts with nearly degenerate d orbitals Fe's Mössbauer splittings were mostly 1.6 to 3 times too large."}, "notes": ["The gradients are for atoms at rest. Vzz is the tensor's principal value of largest size. A coupling is the size of eQVzz/h, for the isotope's tabulated quadrupole moment Q (Stone, IAEA, INDC(NDS)-0833, 2021). A site's number counts its element's sites in the structure's order.", "Spin–orbit coupling is left out, which can move the gradients at and beside Am. In our tests it moved some heavy elements' by next to nothing, and Bi's in Bi₂Se₃ by over half.", "The gradients are those of the magnetic state, whose order, uneven filling of the orbitals or slight distortion can give a site a gradient or an asymmetry that the structure's symmetry forbids. Where it makes a site's atoms differ, the largest is given. An NQR line leaves out the hyperfine field of that order, which would split it.", "The remaining notes are on the crystal's structure and ground state.", "Nearly all the compounds of Am from which the hull is built are copies of like elements' compounds, so a missing competing phase is likelier than usual.", "A partly filled 5f shell has several states in r²SCAN, and a calculation can end in one that is up to 0.1 eV per atom above the lowest, with another gap and another ranking of the magnetic orders. In our tests against measurement, r²SCAN bound trivalent americium too weakly, by about 0.8 eV for each Am atom, and tetravalent by 0.4. So it can make americium divalent where it really isn't.", "r²SCAN puts the filled 5f levels of americium too high and the empty ones too low, so the real gap may be much wider than r²SCAN's, as it was by 1.5 to 2 eV in our tests of three dioxides.", "With spin–orbit coupling a gap in r²SCAN is usually too narrow, so it needn't be nearer the real one than the gap without.", "r²SCAN can choose the wrong magnetic order, or give one to a crystal that really has none."], "caution": "Some of these results are doubtful; see the notes after them.", "structure": {"cell": {"a": 6.102, "b": 10.221, "c": 3.609}, "sites": [["Sr", "4g", 0.0658, 0.3201, 0], ["Am", "2b", 0, 0, 0.5], ["O", "4g", 0.2221, 0.0459, 0], ["O", "4h", 0.141, 0.8072, 0.5]], "relaxed_in": "r²SCAN", "starting_structure": "a guess, made by putting other elements into another crystal's structure, with its cell estimated from like compounds, by learned potentials and a fit to DFT's volumes"}, "values": {"sites": {"Sr": {"Vzz_1e21_V_per_m2": -4.96, "asymmetry": 0.54, "isotope": "87Sr", "quadrupole_coupling_size_MHz": 36.6, "highest_NQR_line_MHz": 5.95}, "Am": {"Vzz_1e21_V_per_m2": null}, "O1": {"Vzz_1e21_V_per_m2": 0.8, "asymmetry": 0.83, "Vzz_axis": "at 57° to its shortest bond (to Am)", "isotope": "17O", "quadrupole_coupling_size_MHz": 0.494, "highest_NQR_line_MHz": 0.134}, "O2": {"Vzz_1e21_V_per_m2": 2.16, "asymmetry": 0.45, "Vzz_axis": "towards a neighbouring Am", "isotope": "17O", "quadrupole_coupling_size_MHz": 1.34, "highest_NQR_line_MHz": 0.387}}}, "ground_state": {"method": "r²SCAN", "program": "dft", "energy_above_hull_meV_per_atom": 0, "magnetic_order": "antiferromagnetic"}, "notes_on_the_results": {"notes": ["In 10²¹ V/m², Vzz comes out as +52.9 (asymmetry 0.19) at Am. That isn't given as a value, since the f shell may be partly filled, and this calculation can't be relied on for which of its orbitals are filled.", "By Löwdin's projections, O1's p orbital along the axis of Vzz holds 1.62 electrons, and the two across it 1.64 each on average; O2's p orbital along the axis of Vzz holds 1.57 electrons, and the two across it 1.66 each on average. These counts move charge from anions to cations, so they compare only between sites with like neighbours, and to about 0.03 electron. In our tests an imbalance of under 0.2 electron followed the gradient poorly.", "Where the asymmetry is near 1, Vzz's sign and axis say little.", "The remaining notes are on the crystal's structure and ground state.", "The ground state's moments on americium are the spins alone, without the orbital moments that spin–orbit coupling brings. The real moments on americium, and their order, may be quite different, or they may vanish."]}, "run_times": {"this_property": ["r²SCAN single point with electric field gradients (28 atoms, 192 k-points, spin-polarised): 67 s on 16 vCPUs (Intel Xeon).", "r²SCAN single point (28 atoms, 192 k-points, spin-polarised): 1.9 min on 16 vCPUs (Intel Xeon).", "Together these used 49 vCPU-minutes."]}}